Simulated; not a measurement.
{"formula": "Tl3Cu2NiF9", "space_group": "P-3m1", "property": "band gap", "method": {"name": "HSE06, without phonons or spin–orbit coupling", "program": "dft", "known_error": "In our tests on 44 magnetic insulators of 3d metals, HSE06 missed the measured gap, mostly an edge of absorption, by 0.7 eV on average, and was usually too wide."}, "notes": ["The least direct gap is taken within one spin.", "Spin–orbit coupling, which is left out, may narrow this gap.", "In our tests on 202 insulators with thallium, it took 0.15 eV off the gap in the median, and up to 1.0.", "HSE06's band edges were sought on its k-mesh, at points where the ground state's bands lie at or near their edges, and where its own levels pointed to a narrower gap. So a place that symmetry doesn't fix is usually taken from those bands, and is only rough.", "HSE06 can hold up moments and open a false gap in a compound that is really a metal, as many with one d electron or a mixed valence are.", "HSE06 with spin–orbit coupling isn't set up here for magnets.", "Coordinates of k are in the reciprocal axes of the conventional cell.", "The remaining notes are on the crystal's structure and ground state.", "r²SCAN+U can choose the wrong magnetic order, or give one to a crystal that really has none."], "caution": "Some of these results are doubtful; see the notes after them.", "structure": {"cell": {"a": 5.783, "c": 7.079}, "sites": [["Tl", "1a", 0, 0, 0], ["Tl", "2d", "1/3", "2/3", 0.3361], ["Cu", "2d", "1/3", "2/3", 0.8359], ["Ni", "1b", 0, 0, 0.5], ["F", "3e", 0.5, 0, 0], ["F", "6i", 0.1658, 0.8342, 0.6664]], "relaxed_in": "r²SCAN+U (U = 2.4 eV on Ni)", "starting_structure": "a calculated one from the Alexandria database"}, "values": {"band_gap_eV": 2.41, "gap_type": "between opposite spins", "valence_top_at": "M", "conduction_bottom_at": "near k = (0.49, 0, 0)", "least_direct_gap_eV": 2.44, "least_direct_gap_at": "near k = (0.49, 0, 0)", "band_gap_with_spin_orbit_eV": null, "sizes_of_the_largest_moments_within_atomic_spheres_μB": {"Ni": 1.76, "Cu": 0.85}}, "ground_state": {"method": "r²SCAN+U", "program": "dft", "energy_above_hull_meV_per_atom": 33, "band_gap_eV": 0.0, "band_gap_with_spin_orbit_eV": 0.0, "magnetic_order": "ferrimagnetic"}, "notes_on_the_results": {"notes": ["Those differ slightly, which adds to the error of any difference between the runs, and can by itself fail a check.", "The valence top is in the spin of the positive moments, and the conduction bottom in the other.", "HSE06's state is the lower of two that were found with the d or f orbitals filled differently, by 79 meV per atom.", "The structure was relaxed as a metal's, since r²SCAN+U leaves it no gap.", "The remaining notes are on the crystal's structure and ground state.", "The Cu ions lie on a symmetry axis and, by a rough count from the net moment, may have their d level partly filled, and no run started from a Jahn–Teller distortion that alternates from ion to ion. So r²SCAN+U could have missed a gap that needs such a distortion, or an order of the orbitals or charges.", "The crystal comes out as a metal with its U, which suits insulators: a U favours moments, and an order of charges or orbitals that would open a gap can be missed."]}, "run_times": {"this_property": ["HSE06 single point with band energies (15 atoms, 100 k-points, bands at 7 k-points, spin-polarised): 3.0 min on 16 vCPUs (AMD EPYC).", "PBEsol+U single point, 6 runs (15 atoms, 18 k-points, spin-polarised): 9 to 23 s each on 4 vCPUs (Intel Xeon), summing to 1.8 min.", "PBEsol+U search for the lowest filling of the orbitals (15 atoms, 18 k-points, spin-polarised, light settings): 4.1 min on 4 vCPUs (Intel Xeon).", "HSE06 single point with band energies, 3 runs (15 atoms, 100 k-points, spin-polarised): from 3.2 min (bands at 7 k-points) to 6.1 min (bands at 21 k-points) on 16 vCPUs (Intel Xeon), summing to 15 min.", "Together these used 5.1 vCPU-hours."]}}